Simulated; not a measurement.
{"formula": "In9Sn2Bi", "space_group": "P4/mmm", "property": "Bader charges", "method": {"name": "r²SCAN, with Bader's analysis of the density", "program": "our DFT code", "known_error": "In our tests on over 100 crystals, our DFT code's and VASP's mean charges of an element differed by 0.01 e in the median, and by about 0.3 e at most, in perchlorates, where our DFT code's match a calculation with all the electrons."}, "notes": ["Sites are numbered by element in the order of the structure's list, and are given only where an element's atoms differ by 0.05 e or more.", "A Bader charge is not an oxidation state: in a salt it's usually smaller, and in an alloy it also counts how the atoms share the space.", "Our own script averages the atoms' charges, and gives any maximum of the density on a bond between two like atoms of a non-metal or metalloid to those atoms.", "Electrons between the atoms, as in an electride, count as an atom's unless the density has a maximum there.", "The values leave out spin–orbit coupling.", "The remaining notes are on the crystal's structure and ground state.", "r²SCAN puts grey tin, the reference for Sn, about 0.1 eV per atom too far below white tin, the metal (against the real difference in Mehl et al., arXiv:2010.07168). So a metal's formation energy can be about 0.1 eV too high for each Sn atom, as our fit to measured intermetallics also finds, with a wide scatter. That changes its energy above the hull only where elemental Sn is a competing phase."], "values": {"mean_charges_e": {"In": 0.06, "Sn": -0.15, "Bi": -0.28}, "charges_of_unlike_sites_e": {"In1": 0.1, "In2": 0.04, "In3": 0.05, "In4": 0.07}, "mean_basin_volumes_Å3": {"In": 26.3, "Sn": 29.1, "Bi": 32.3}}, "structure": {"cell": {"a": 4.774, "c": 14.346}, "sites": [["In", "1a", 0, 0, 0], ["In", "2e", 0, 0.5, 0.5], ["In", "2g", 0, 0, 0.3345], ["In", "4i", 0, 0.5, 0.1706], ["Sn", "2h", 0.5, 0.5, 0.3381], ["Bi", "1c", 0.5, 0.5, 0]], "relaxed_in": "r²SCAN", "starting_structure": "a calculated one from the Alexandria database"}, "ground_state": {"method": "r²SCAN", "program": "our DFT code", "energy_above_hull_meV_per_atom": 87, "magnetic_order": "none"}, "run_times": {"this_property": ["Our DFT code, r²SCAN single point with Bader charges (12 atoms, 288 k-points): 71 s on 4 vCPUs (Intel Xeon)."]}}